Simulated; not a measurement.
{"property": "core-level binding energies and their shifts (XPS)", "surface": "bare Ge(100), with buckled dimers (p(2×2))", "species": "Mo(CO)6 (hexacarbonylmolybdenum), after a reaction on the surface. It is split into C5MoO5 (bonded to the surface's Ge) and CO (bonded to the surface's Ge). Within the adsorbate 1 Mo–C bond opened.", "structure_from": "r²SCAN+rVV10 in our DFT code relaxed it, after a search with a learned potential. That search was for the whole adsorbate and met this product on the way, so other products may lie lower, and the barrier to it wasn't calculated. In that functional it lies at -1.11 eV from the clean slab and the free adsorbate.", "series": ["Core levels of the products of the adsorption of the metal carbonyls on bare Ge(100), with buckled dimers (p(2×2)), changing the metal", "Core levels of the products of the adsorption of compounds of Mo on bare Ge(100), with buckled dimers (p(2×2)), changing the ligands", "Core levels of the products of the adsorption of Mo(CO)6 on the bare (100) faces of group IV, changing the crystal", "Core levels of the products of the adsorption of Mo(CO)6 on Ge(100), changing how the surface is ended"], "slab": "The slab was cut from the bulk crystal, with 7 atomic layers and an H-capped back. The lowest 2 layers and their H are held. Here its cell has 56 Ge, 16 H, Mo, 6 C and 6 O in all, on 1.28 nm², which makes 0.78 of the added species per nm². The p(2×2) buckling stands in for the real face's closely related c(4×2).", "definition": "A binding energy is the energy that takes one electron out of that atom's core shell, with the other electrons relaxed and the nuclei held, as in the main line of an X-ray photoelectron spectrum (XPS). It counts from the clean face's vacuum level, with the substrate's own lines held where they are on the clean face, as spectra are aligned in practice. A measured spectrum counts from the sample's Fermi level, and so lies several eV lower, so it's the distances between the lines here, the substrate's included, that compare with one. A shift is this line less the other, so that a positive one is a higher binding energy. Its initial-state part is the change in the depth of the shell's Kohn–Sham level without a hole, and its final-state part is the rest, which is negative where the hole is better screened. Satellites, multiplets and vibrations are left out.", "method": "Plane-wave PAW DFT in VASP 6.6.1, in r²SCAN, HSE06 and PBEsol, all on that one structure, with a cutoff of 450 eV, real-space projectors, Gaussian smearing of 0.05 eV, a shifted 2×2 mesh, and the Coulomb kernel cut off across the vacuum. The PAW files are Ge_d, H, Mo_sv, C and O. Each energy is the difference of two self-consistent total energies, with and without the hole (ΔSCF). The hole is spherical and has no spin, and the rest of the core is frozen. The runs have no spin. The electron leaves the slab. Our own classical correction turns the thin slab, with a hole in every cell, into a thick solid with one hole. It treats the hole as a charge in a layered dielectric (after Komsa and Pasquarello, Phys. Rev. Lett. 110, 095505, 2013), whose permittivity is the slab's own answer to a field in r²SCAN. With a hole the bands' fillings are held, with few or no empty bands, so VASP's warnings of too few bands and of their order are expected. The energy is minimised until a step gains under 3 meV, or for at most 16 steps (twice, if those still gain over 30), in PBEsol from the ground state's orbitals, and then in each other functional from the last one's. That aims at the state which grows out of the ground state, though where the hole pulls an empty level down, electrons can drift into it. Ge's 3d shell is in the valence, so a hole in its 3p shell stands in for one in 3d. HSE06 took one point of that mesh, plus r²SCAN's change from there to the whole mesh. Charges are Bader's, from critic2, and count the hole's own. They're only a rough guide to a shift, since a hole makes its atom's basin swell, and the border between two atoms of one element moves easily. So a species' gain of Bader electrons overstates what the hole draws from the slab, most of all where its atom is bonded to the surface. A bond here is a distance within about 0.4 Å of the sum of two covalent radii.", "scale": "", "known_errors": "Our lab check was on bare and ended faces of Si, Ge, diamond and SiC, small organic molecules on Si and Ge, and bare III–V faces. r²SCAN missed 31 measured shifts between two lines of one element in one sample by 0.12 eV on average, or 25% of their mean size (HSE06 by 0.12 eV and PBEsol by 0.14 eV), and by 0.6 at most, and had the right sign in 24 of the 25 of 0.2 eV or more. It missed 6 distances between lines of unlike elements by 0.17 eV on average, or 0.06% (HSE06 by 0.16 eV and PBEsol by 0.24 eV), and by 0.3 at most. In a change of those from one species or surface to another it missed by 0.23 eV, or 25% of the changes' mean size. That met our own marks. It had no case like this one, with such a species on this sort of substrate, so these values' errors may be larger. A transition metal's own line in a compound is less sure: r²SCAN missed 6 measured shifts of Ti, Cr, Fe and Co between gases by 0.45 eV on average, or 18% (HSE06 by 0.30 eV). The scale of Mo is set in a metallic crystal, and carries over to other materials less well. On such scales r²SCAN's binding energies of gases were off from measurements by -0.1 to +0.1 eV for Sn, -1.2 to -0.3 eV for Ti, -1.1 to -0.3 eV for Cr, +0.3 to +0.4 eV for Fe and +0.2 to +0.9 eV for Co (at most 0.3%), and no other element was tested. A distance between such a line and another element's has that error too, and shifts between like compounds should be surer. On the molecules by which we chose the PAW files, r²SCAN's shifts differed on average from those of all-electron PySCF, whose whole core relaxes, by 0.17 eV for Mo (3%; 4 molecules; 0.04 eV in the final-state part alone), 0.05 eV for C (1%; 10 molecules; 0.03 eV in the final-state part alone), 0.03 eV for O (2%; 8 molecules; 0.05 eV in the final-state part alone) and 0.04 eV for Ge (1%; 5 molecules; 0.10 eV in the final-state part alone). In tests on a few insulators and semiconductors, a line moved by 0.03 eV on average and 0.16 at most with the holes twice as far apart, at the same coverage (21 holes, in PBEsol); by 0.03 eV on average and 0.10 at most with a thicker slab (9 holes, in PBEsol); by 0.01 eV on average and 0.08 at most with a finer k-mesh (15 holes, in PBEsol); by 0.03 eV on average and 0.13 at most with a cutoff of 600 eV and exact projectors (9 holes, in r²SCAN). No shift of a surface species from a free molecule was checked against measurements, and such a one also has the error of the face's vacuum level. The lines are for this coverage, and include the field of the species in the other cells. In three PBEsol tests outside metals, a quarter of the coverage moved a line by 0.14 to 0.37 eV, or 14 to 27% of the species' change to the vacuum level. A line also depends on its structure: bonds 0.02 Å shorter moved one molecule's Hf 4f by 0.22 eV.", "substrate": {"about": "Its own lines are of a hole on one atom near the clean slab's middle, which is only 4 Å under its outermost atoms, moved by their initial-state shifts to the mean of that element's atoms there.", "binding_energy_eV": {"Ge 3d5/2": {"r²SCAN": 33.8, "HSE06": 33.82, "PBEsol": 33.82}}, "standard_deviation_of_those_atoms'_levels_in_r²SCAN_eV": {"Ge": 0.07}, "electronic_permittivity_in_the_slab's_middle_in_r²SCAN": 15.3, "change_of_the_vacuum_level_from_the_clean_face's_in_r²SCAN_eV": 0.18}, "lines": [{"line": "Mo 3d5/2", "atom": "Mo1", "which_is": "Mo in C5MoO5, bonded to 5 C, and to 2 Ge of the surface", "atoms_like_it_with_itself": 1, "bond_lengths_ang": {"C": [2.0, 2.03, 2.05, 2.05, 2.07], "surface Ge": [2.73, 2.84]}, "height_over_the_clean_face's_outermost_heavy_atom_ang": 2.0, "binding_energy_eV": {"r²SCAN": 233.08, "HSE06": 233.16, "PBEsol": 232.91}, "shifts": [{"from": "free Mo(CO)6's Mo bonded to 6 C", "eV": {"r²SCAN": -1.77, "HSE06": -1.69, "PBEsol": -1.88}, "initial-state_part_in_r²SCAN_eV": 0.15, "final-state_part_in_r²SCAN_eV": -1.92}], "in_r²SCAN": {"bader_charge_without_and_with_the_hole_e": [1.26, 0.91], "species'_gain_of_bader_electrons_with_the_hole": 0.52, "correction_for_the_hole's_images_already_included_eV": 2.63}}, {"line": "C 1s", "atom": "C2", "which_is": "C in CO, bonded to O, and to Ge of the surface", "atoms_like_it_with_itself": 1, "bond_lengths_ang": {"O": [1.14], "surface Ge": [1.97]}, "height_over_the_clean_face's_outermost_heavy_atom_ang": 1.1, "doubt": "Its energy was slow to settle, probably as electrons drifted into a level that the hole pulls down. So every functional's value may include some or all of that transfer, and a measured line may be split, or lie higher. ", "binding_energy_eV": {"r²SCAN": 291.53, "HSE06": 292.02, "PBEsol": 291.3}, "shifts": [{"from": "free Mo(CO)6's C bonded to O and Mo", "eV": {"r²SCAN": -1.87, "HSE06": -1.75, "PBEsol": -2.1}, "initial-state_part_in_r²SCAN_eV": 1.07, "final-state_part_in_r²SCAN_eV": -2.94}], "in_r²SCAN": {"bader_charge_without_and_with_the_hole_e": [0.91, 0.25], "species'_gain_of_bader_electrons_with_the_hole": 0.83, "correction_for_the_hole's_images_already_included_eV": 2.31}}, {"line": "O 1s", "atom": "O3", "which_is": "O in C5MoO5, bonded to C", "atoms_like_it_with_itself": 5, "bond_lengths_ang": {"C": [1.14]}, "height_over_the_clean_face's_outermost_heavy_atom_ang": 2.9, "doubt": "Its energy was slow to settle, probably as electrons drifted into a level that the hole pulls down. So every functional's value may include some or all of that transfer, and a measured line may be split, or lie higher. ", "binding_energy_eV": {"r²SCAN": 537.83, "HSE06": 537.86, "PBEsol": 537.77}, "shifts": [{"from": "free Mo(CO)6's O bonded to C", "eV": {"r²SCAN": -1.96, "HSE06": -1.93, "PBEsol": -2.03}, "initial-state_part_in_r²SCAN_eV": -0.17, "final-state_part_in_r²SCAN_eV": -1.79}], "in_r²SCAN": {"bader_charge_without_and_with_the_hole_e": [-1.16, -0.72], "species'_gain_of_bader_electrons_with_the_hole": 0.41, "range_of_the_like_atoms'_initial-state_shifts_from_this_one_eV": [-0.28, 0.06], "correction_for_the_hole's_images_already_included_eV": 2.7}}, {"line": "C 1s", "atom": "C4", "which_is": "C in C5MoO5, bonded to O and Mo", "atoms_like_it_with_itself": 5, "bond_lengths_ang": {"O": [1.15], "Mo": [2.03]}, "height_over_the_clean_face's_outermost_heavy_atom_ang": 1.9, "doubt": "Its energy was slow to settle, probably as electrons drifted into a level that the hole pulls down. So every functional's value may include some or all of that transfer, and a measured line may be split, or lie higher. ", "binding_energy_eV": {"r²SCAN": 291.31, "HSE06": 291.7, "PBEsol": 291.3}, "shifts": [{"from": "free Mo(CO)6's C bonded to O and Mo", "eV": {"r²SCAN": -2.09, "HSE06": -2.07, "PBEsol": -2.1}, "initial-state_part_in_r²SCAN_eV": -0.05, "final-state_part_in_r²SCAN_eV": -2.04}], "in_r²SCAN": {"bader_charge_without_and_with_the_hole_e": [0.85, 0.25], "species'_gain_of_bader_electrons_with_the_hole": 0.46, "range_of_the_like_atoms'_initial-state_shifts_from_this_one_eV": [-0.1, 0.1], "correction_for_the_hole's_images_already_included_eV": 2.63}}, {"line": "O 1s", "atom": "O5", "which_is": "O in CO, bonded to C", "atoms_like_it_with_itself": 1, "bond_lengths_ang": {"C": [1.14]}, "height_over_the_clean_face's_outermost_heavy_atom_ang": 2.0, "doubt": "Its energy was slow to settle, probably as electrons drifted into a level that the hole pulls down. So every functional's value may include some or all of that transfer, and a measured line may be split, or lie higher. ", "binding_energy_eV": {"r²SCAN": 538.34, "HSE06": 538.5, "PBEsol": 538.19}, "shifts": [{"from": "free Mo(CO)6's O bonded to C", "eV": {"r²SCAN": -1.45, "HSE06": -1.29, "PBEsol": -1.61}, "initial-state_part_in_r²SCAN_eV": 1.05, "final-state_part_in_r²SCAN_eV": -2.5}], "in_r²SCAN": {"bader_charge_without_and_with_the_hole_e": [-1.07, -0.69], "species'_gain_of_bader_electrons_with_the_hole": 0.73, "correction_for_the_hole's_images_already_included_eV": 2.39}}, {"line": "Ge 3d5/2", "atom": "Ge6", "which_is": "surface Ge bonded to 3 Ge, and to C of the species", "atoms_like_it_with_itself": 1, "bond_lengths_ang": {"Ge": [2.48, 2.5, 2.6], "species C": [1.97]}, "height_over_the_clean_face's_outermost_heavy_atom_ang": -0.6, "binding_energy_eV": {"r²SCAN": 34.41, "HSE06": 34.47, "PBEsol": 34.36}, "shifts": [{"from": "the substrate's own line", "eV": {"r²SCAN": 0.61, "HSE06": 0.65, "PBEsol": 0.53}, "initial-state_part_in_r²SCAN_eV": 0.4, "final-state_part_in_r²SCAN_eV": 0.21}], "in_r²SCAN": {"bader_charge_without_and_with_the_hole_e": [0.23, 0.13], "correction_for_the_hole's_images_already_included_eV": 2.34}}, {"line": "Ge 3d5/2", "atom": "Ge7", "which_is": "surface Ge bonded to 3 Ge, and to Mo of the species", "atoms_like_it_with_itself": 2, "bond_lengths_ang": {"Ge": [2.42, 2.47, 2.48], "species Mo": [2.84]}, "height_over_the_clean_face's_outermost_heavy_atom_ang": -0.5, "binding_energy_eV": {"r²SCAN": 33.57, "HSE06": 33.63, "PBEsol": 33.64}, "shifts": [{"from": "the substrate's own line", "eV": {"r²SCAN": -0.23, "HSE06": -0.2, "PBEsol": -0.19}, "initial-state_part_in_r²SCAN_eV": -0.16, "final-state_part_in_r²SCAN_eV": -0.07}], "in_r²SCAN": {"bader_charge_without_and_with_the_hole_e": [-0.05, -0.36], "range_of_the_like_atoms'_initial-state_shifts_from_this_one_eV": [0.0, 0.14], "correction_for_the_hole's_images_already_included_eV": 2.41}}], "agreement_of_the_functionals": {"shifts_whose_sign_they_agree_on": 7, "shifts_whose_sign_they_disagree_on": 0, "their_mean_span": "0.16 eV, or 11% of the shifts' mean size"}, "clean_face's_top_atoms'_binding_energies_in_r²SCAN_eV": ["Ge bonded to 3 Ge, 0.0 Å deep: 33.29", "Ge bonded to 4 Ge, 1.6 Å deep: 33.65", "Ge bonded to 3 Ge, 0.8 Å deep: 33.86"], "structure": {"about": "In Å, with z along the outward normal. The atoms with lines are numbered, and the rest of the species and the slab's nearest atoms follow.", "cell_ang": [[11.313, 0.0, 0.0], [0.0, 11.313, 0.0], [0.0, 0.0, 25.0]], "atoms": ["Mo1 0.00 0.00 0.00", "C2 -4.36 -1.60 -0.90", "O3 -1.76 -2.48 0.95", "C4 0.84 1.84 -0.10", "O5 -4.81 -1.16 0.04", "Ge6 -3.64 -2.36 -2.58", "Ge7 0.86 -1.09 -2.47", "C -1.09 -1.67 0.48", "C -1.79 1.00 0.06", "O -2.79 1.54 0.19", "C 0.16 0.22 1.98", "O 0.26 0.37 3.11", "C 1.79 -1.04 0.10", "O 2.78 -1.59 0.29", "O 1.18 2.94 -0.04", "Ge -0.84 0.61 -2.52", "Ge 2.81 -0.04 -3.55", "Ge -2.80 -0.29 -3.66", "Ge -0.22 -3.07 -3.52", "Ge -5.72 -3.25 -3.62", "Ge -1.86 -4.14 -1.91", "Ge 2.19 3.36 -2.74", "Ge -4.29 -4.47 -5.20", "Ge -1.43 -1.68 -5.16", "Ge 3.83 1.60 -1.94", "Ge 1.42 1.18 -5.17"]}, "run_times": ["the ground state of a slab in VASP, in PBEsol and then r²SCAN, with its answer to a field (85 atoms): 1,384 s on 16 vCPUs (AMD EPYC).", "the ground state of a slab in VASP, in PBEsol and then r²SCAN and then HSE06 (85 atoms): 2,409 s on 16 vCPUs (AMD EPYC).", "a core hole of a slab in VASP, in PBEsol and then r²SCAN, 7 runs (85 atoms): 523 to 1,146 s each on 16 vCPUs (AMD EPYC, Intel Xeon).", "a core hole of a slab in VASP, in PBEsol and then r²SCAN and then HSE06, 7 runs (85 atoms): 1,367 to 2,642 s each on 16 vCPUs (AMD EPYC, Intel Xeon).", "a core hole of a slab in VASP, in r²SCAN, 2 runs (85 atoms): 631 to 949 s each on 16 vCPUs (AMD EPYC).", "a core hole of a slab in VASP, in r²SCAN and then HSE06, 2 runs (85 atoms): 2,104 to 2,846 s each on 16 vCPUs (AMD EPYC, Intel Xeon)."]}